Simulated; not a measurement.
{"formula": "Ca2LaGa3", "space_group": "Cmmm", "property": "orbital make-up of the electronic states", "method": {"name": "r²SCAN, with Löwdin's projections of the states", "program": "our DFT code", "known_error": "In our tests on 61 crystals, our DFT code and VASP agreed within 0.05 eV on a centre and 1 point on a share nine times in ten, but another choice of orbitals often changes a share by 10 to 60% of itself, and typically moves a centre by 0.1 eV, or by 0.3 for an early metal's d and 0.7 for a metal's p."}, "notes": ["Our DFT code projects the states on free atoms' orbitals, made orthogonal by Löwdin's method, and our own script averages over energy, so counts and shares are approximate.", "A shell's centre is the mean energy of the middle 80% of its filled states, over all its element's atoms, and its marks are the means around their 10% and 90% points. Its count includes its share of the bonds, so a formally empty shell has one too.", "Energies are from the Fermi level, and states are counted down to −12 eV, or −17 for La 5d, Ga 4s and Ga 4p. A shell may have gaps between its marks, so its centre is a mean and needn't be a level. Weight in a distant band can pull a mark far out, and the centre too.", "Densities of states are of both spins, and are converged to about 5%, except beside narrow peaks and in dips. Those at the Fermi level are averaged over about 0.1 eV, so beside a steep edge they take in its tail.", "The rest of the states lies in shells that aren't named, such as most elements' outer s, or in no orbital, as between the atoms. Most metals' empty p shells aren't projected on, so their neighbours' counts and shares take in part of that weight.", "The empty d shell of Ca is projected on for the shares, and not for the counts.", "The d shells of Ca and La are wide enough to take in part of the neighbours' states, so their weight in the filled states and at the Fermi level can be too high.", "The f shell of La is empty in the free atom, so its count is mixed in from other states, and its weight in the filled states and at the Fermi level depends much on the projection."], "values": {"filled_shells": {"La 5d": {"electrons_per_atom": 2.3, "centre_eV": -2.09, "lower_mark_eV": -5.9, "upper_mark_eV": -0.3}, "La 4f": {"electrons_per_atom": 0.2, "centre_eV": -1.07, "lower_mark_eV": -3.8, "upper_mark_eV": -0.2}, "Ga 4s": {"electrons_per_atom": 1.4, "centre_eV": -5.91, "lower_mark_eV": -7.0, "upper_mark_eV": -3.6}, "Ga 4p": {"electrons_per_atom": 2.4, "centre_eV": -1.49, "lower_mark_eV": -3.9, "upper_mark_eV": -0.4}}, "states_at_the_fermi_level_per_eV_per_atom": 0.42, "mean_states_per_eV_per_atom_in_ranges_from_the_fermi_level": {"−1.5 to 0 eV": 0.62, "−0.3 to 0 eV": 0.46, "0 to 0.3 eV": 0.48, "0 to 1.5 eV": 0.6}, "shares_at_the_fermi_level_percent": {"Ga 4p": 46, "La 5d": 23, "Ca 3d": 19, "Ga 4s": 4, "La 4f": 4, "the rest": 4}, "states_at_the_fermi_level_per_eV_per_atom_of_its_element": {"Ca 3d": 0.24, "La 5d": 0.57, "La 4f": 0.099, "Ga 4s": 0.037, "Ga 4p": 0.38}}, "structure": {"cell": {"a": 5.216, "b": 15.7, "c": 7.393}, "sites": [["Ca", "2a", 0, 0, 0], ["Ca", "2d", 0, 0, 0.5], ["Ca", "4i", 0, 0.3312, 0], ["La", "4j", 0, 0.3402, 0.5], ["Ga", "4l", 0, 0.5, 0.2317], ["Ga", "8n", 0, 0.1667, 0.24]], "relaxed_in": "r²SCAN", "starting_structure": "a calculated one from the Alexandria database"}, "ground_state": {"method": "r²SCAN", "program": "our DFT code", "energy_above_hull_meV_per_atom": 81, "magnetic_order": "none"}, "notes_on_the_results": {"notes": ["Within 1.5 eV of the Fermi level the density of states, per eV and atom and averaged over about 0.1 eV, is highest (1.23) at the upper end of that range. Within 1.5 eV of the Fermi level it is lowest (0.42) at +1.00 eV."]}, "run_times": {"this_property": ["Our DFT code, r²SCAN single point with density of states, 2 runs (12 atoms, 245 k-points, 1,521-point k-mesh for the density of states): 50 to 51 s each on 16 vCPUs (AMD EPYC).", "Of these, the runs added for the analysis of the shells (methods run: r²SCAN) used 14 vCPU-minutes.", "Of these, the runs added for the analysis of the Fermi level (methods run: r²SCAN) used 13 vCPU-minutes.", "A calculation may also rest on runs that weren't added for it."]}}